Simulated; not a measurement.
{"material": "amorphous SiO₂/largely crystalline HfO₂ with an oxide layer of 50% Mg and 50% Nb, at 10.9×10¹⁴ cations/cm²", "family": "thinner and thicker dipole layers between amorphous silica and largely crystalline hafnia", "design": {"dopant": "Mg", "codopant": "Nb", "share": 50, "cations": 12}, "added_cations_1e14_per_cm2": {"Mg": 5.44, "Nb": 5.44}, "method": "Learned potentials made this structure. NEP89 quenched the two films, and PET-MAD relaxed them, and then, with every mass set to 25 u, melted the middle of the stack at 5000 K, held it at 3200 K for 4.5 ps, cooled it to 1400 K in 9 ps and then to 100 K, and relaxed it. r²SCAN at 500 eV (PAW, Γ point, dipole correction) then relaxed it for up to 12 steps, towards 0.12 eV/Å. Atoms tagged 0 stayed where the potentials put them, and those tagged 2 moved as one body. The undoped stacks' and crystalline oxides' values were calculated beforehand in the DFT code, with the same PAW files. A threshold shift is the vacuum step of a blank, which is the same stack with a layer of HfO₂, less this stack's. The blank's layer has as many cations as this one. What HSE06 adds to the blank is taken from a blank with eight. No cell was tested for whether bonds still join the silica to the hafnia.", "check_against_measurements": "At this dose the method failed its check. With La, Al and Y, mean shifts from the blank were 0.37 V off, where predicting no shift gives 0.29, though the three came out in the measured order. From the stack with no layer, which wasn't the check's zero, they were 0.20 V off. The measured values were interpolated or scaled from other doses, and the other elements and quantities are unchecked at this one. Measured with Mg alone, in other stacks: −0.2 V (Ritzenthaler et al., ICICDT 2015) and −0.5 V (Sato et al., VLSI Symposium 2008), both at unknown doses. No measured shift was compared for Nb.", "limits": "There is no silicon channel, gate metal or fixed charge, and the layer was put at the interface by hand. The potentials have no explicit long-range electrostatics. PET-MAD's energies favour large dipoles more than r²SCAN's do, so it probably exaggerates differences between layers. The slab's free faces can set its gap. The melt's height is fixed by an assumed volume for each oxide, which the added thickness mostly repeats.", "note": "This is one small glass. Its step scatters from glass to glass by 0.6 to 1.2 V, depending on the layer, so only the mean of many is a prediction. A state's shares are as the DFT code divides it among the atoms, and another division would give other shares.", "zero_of_the_shifts": "The blank only adds HfO₂ to HfO₂, which should shift nothing, yet its vacuum step lies 0.41 ± 0.05 V from that of the stack with no layer, for an unknown cause. So the zero of these shifts is unsure by about that much, and those from the blank were mostly more negative than the measured ones. This layer's mean shift is negative from the blank and positive from the stack with no layer, so the calculation doesn't show which way it moves a threshold.", "threshold_shift_of_all_cells_V": {"mean": -0.16, "standard_error": 0.075, "cells": 128, "mean_from_the_stack_with_no_layer": 0.25}, "r2SCAN": {"vacuum_step_hafnia_less_silica_eV": -1.072, "slab_gap_eV": 3.221, "highest_filled_state_shares": {"O": 0.96, "Si": 0.0, "Hf": 0.04, "Nb": 0.0, "Mg": 0.0}, "lowest_empty_state_shares": {"O": 0.32, "Si": 0.0, "Hf": 0.03, "Nb": 0.64, "Mg": 0.0}, "threshold_shift_V": -0.851, "largest_force_left_eV_per_angstrom": 0.473, "dopants": {"Mg": {"effective_coordination_number": 4.0, "oxygen_bond_angstrom": 1.981, "share_of_its_oxygens_on_Si": 0.45, "share_of_its_oxygens_on_Hf": 0.45}, "Nb": {"effective_coordination_number": 4.41, "oxygen_bond_angstrom": 1.906, "share_of_its_oxygens_on_Si": 0.19, "share_of_its_oxygens_on_Hf": 0.67}}, "Si_O_Si_bridges": 42, "oxygens_on_one_Si": 12, "O_O_bonds": 0}, "structure_from_the_learned_potentials": {"cell_angstrom": [10.5, 10.5, 30.0], "elements": "O O O O O O Si O Si Si Si O O O O O Si Si Si O O O O O O Si Si Si O O O Si O O O O Si O O O O Si O O O O Si Si O O Si Si O O Si O O O O O Si Si Si Si O O O Si O O O Si O O Hf O O Hf Hf Hf O O O Hf O O O O Hf O O O Hf O O Hf O O O O Hf O Hf O O Hf O O O O O O Hf Hf Hf O Hf Hf O O O Hf Hf O Hf O O O Hf O Hf O O O O O O O O Hf Hf O O Hf Nb O Mg O Nb O Mg O O O O Mg O O Mg Nb O O Mg O Nb O O O O O Nb O Mg Nb O O O", "tags": "010001100100101110101101100111011110100001101111011100001100000110101010222211121121122122122121222111221222211122111111122211121211212121222211111111111111111111111111111111111", "positions_angstrom": [[2.609, 7.785, 8.199], [7.707, 4.627, 10.664], [5.663, 5.964, 8.416], [4.306, 8.141, 6.25], [8.296, 1.01, 6.087], [6.703, 8.241, 18.675], [9.104, 2.266, 10.967], [8.242, 5.737, 7.411], [5.286, 4.387, 8.35], [9.036, 6.653, 13.605], [10.488, 8.053, 6.364], [6.395, 3.799, 7.34], [3.206, 2.593, 11.369], [2.153, 3.563, 5.63], [5.476, 3.66, 9.776], [0.865, 9.457, 9.692], [2.338, 3.937, 11.611], [8.825, 5.439, 5.924], [1.267, 8.013, 9.085], [3.838, 4.085, 7.688], [4.025, 1.352, 9.201], [3.211, 5.324, 11.512], [0.274, 1.742, 5.92], [9.844, 8.094, 13.775], [7.46, 2.146, 10.976], [6.728, 1.001, 6.417], [0.624, 3.317, 6.165], [3.831, 9.483, 12.352], [7.828, 7.005, 9.657], [9.486, 0.616, 10.653], [6.477, 1.127, 8.045], [5.388, 0.457, 9.074], [1.644, 3.739, 13.048], [5.932, 10.48, 10.466], [5.881, 3.789, 12.395], [6.797, 8.0, 7.435], [0.184, 4.063, 9.257], [1.538, 8.068, 5.847], [9.853, 0.628, 8.115], [2.889, 5.972, 6.175], [6.051, 10.086, 5.994], [2.585, 6.801, 11.618], [1.436, 1.364, 9.813], [4.785, 4.361, 5.271], [3.159, 0.025, 11.351], [1.406, 4.046, 10.286], [2.968, 1.331, 10.399], [0.172, 0.394, 9.494], [9.567, 6.902, 5.627], [9.939, 5.47, 9.621], [9.344, 9.616, 13.883], [8.656, 5.9, 10.521], [9.976, 4.324, 5.595], [4.895, 9.647, 8.315], [7.15, 6.618, 8.228], [6.222, 2.207, 5.434], [1.869, 6.773, 13.131], [1.526, 7.132, 10.438], [7.487, 4.775, 5.161], [0.604, 3.731, 7.719], [3.409, 4.463, 6.154], [5.507, 8.925, 6.997], [6.265, 3.812, 5.72], [6.536, 3.568, 11.003], [3.725, 7.967, 11.736], [0.049, 7.833, 8.016], [9.601, 2.915, 9.587], [2.859, 7.511, 6.615], [8.974, 6.468, 11.995], [9.984, 9.557, 6.016], [4.14, 1.966, 14.764], [9.77, 0.587, 6.508], [8.791, 3.731, 22.824], [1.798, 8.982, 22.831], [7.041, 10.396, 23.31], [3.541, 1.336, 24.839], [8.398, 6.904, 20.142], [1.814, 9.52, 20.678], [1.868, 3.069, 20.808], [5.293, 2.483, 24.412], [2.051, 1.215, 19.99], [0.174, 4.961, 16.739], [3.546, 9.028, 24.79], [8.935, 8.735, 20.736], [7.029, 9.58, 21.098], [1.794, 6.26, 23.022], [7.044, 6.587, 24.834], [10.406, 10.304, 21.184], [7.042, 5.146, 23.308], [1.793, 3.733, 22.827], [1.079, 6.827, 18.47], [5.296, 3.729, 22.826], [3.542, 10.395, 23.313], [3.257, 5.065, 21.189], [8.792, 8.98, 22.828], [1.203, 3.44, 17.438], [0.044, 6.587, 24.836], [5.291, 1.009, 23.024], [7.043, 1.338, 24.834], [5.334, 2.176, 17.629], [1.653, 6.352, 20.342], [5.385, 4.234, 15.522], [8.792, 2.484, 24.409], [3.544, 3.778, 24.784], [0.162, 5.111, 21.188], [1.795, 7.732, 24.414], [1.793, 1.01, 23.023], [0.042, 1.338, 24.837], [3.545, 6.585, 24.835], [4.826, 10.038, 18.979], [8.484, 9.838, 15.285], [8.013, 9.768, 12.909], [0.043, 10.397, 23.312], [3.543, 5.146, 23.308], [5.152, 4.47, 20.66], [3.054, 7.835, 20.438], [3.887, 1.242, 19.025], [8.815, 5.46, 16.31], [6.138, 9.412, 16.018], [6.784, 1.4, 14.477], [10.323, 1.996, 17.871], [5.294, 7.732, 24.41], [1.793, 2.483, 24.412], [0.042, 9.028, 24.787], [5.177, 8.808, 20.488], [8.488, 4.776, 18.662], [8.092, 2.358, 19.664], [8.793, 1.007, 23.022], [7.799, 9.278, 17.368], [5.291, 8.981, 22.825], [7.246, 2.943, 17.949], [9.157, 9.65, 18.919], [5.294, 6.258, 23.02], [8.023, 0.939, 17.197], [7.04, 9.029, 24.784], [5.952, 4.424, 18.824], [7.043, 3.78, 24.786], [4.146, 2.735, 20.333], [0.04, 3.78, 24.783], [0.043, 5.148, 23.309], [8.794, 7.732, 24.413], [8.794, 6.259, 23.022], [10.441, 2.606, 20.741], [8.957, 4.003, 20.587], [4.105, 2.992, 16.205], [2.857, 9.437, 13.704], [0.541, 2.088, 13.452], [1.479, 9.472, 18.685], [7.012, 6.289, 19.013], [5.459, 6.606, 20.145], [9.783, 1.075, 19.646], [5.266, 9.77, 13.032], [3.693, 10.188, 21.239], [9.687, 2.743, 12.317], [1.749, 4.245, 19.191], [7.595, 0.051, 11.188], [7.106, 4.766, 21.199], [1.594, 7.895, 16.036], [5.914, 6.145, 15.394], [2.65, 7.783, 14.539], [7.676, 6.556, 14.507], [0.404, 7.863, 20.809], [1.028, 4.556, 14.736], [2.57, 4.169, 16.021], [9.746, 1.166, 16.22], [0.355, 2.544, 15.398], [0.17, 10.183, 16.546], [4.247, 7.096, 14.944], [9.21, 7.75, 17.046], [2.801, 2.049, 17.481], [6.573, 10.148, 14.388], [8.152, 3.595, 16.274], [5.766, 2.97, 14.014], [0.524, 8.334, 17.593], [6.988, 6.221, 17.062], [9.89, 5.55, 14.419], [10.373, 0.318, 13.892]]}, "structure_after_r2SCAN": {"cell_angstrom": [10.5, 10.5, 30.0], "elements": "O O O O O O Si O Si Si Si O O O O O Si Si Si O O O O O O Si Si Si O O O Si O O O O Si O O O O Si O O O O Si Si O O Si Si O O Si O O O O O Si Si Si Si O O O Si O O O Si O O Hf O O Hf Hf Hf O O O Hf O O O O Hf O O O Hf O O Hf O O O O Hf O Hf O O Hf O O O O O O Hf Hf Hf O Hf Hf O O O Hf Hf O Hf O O O Hf O Hf O O O O O O O O Hf Hf O O Hf Nb O Mg O Nb O Mg O O O O Mg O O Mg Nb O O Mg O Nb O O O O O Nb O Mg Nb O O O", "tags": "010001100100101110101101100111011110100001101111011100001100000110101010222211121121122122122121222111221222211122111111122211121211212121222211111111111111111111111111111111111", "positions_angstrom": [[2.609, 7.785, 8.199], [7.711, 4.697, 10.66], [5.663, 5.964, 8.416], [4.306, 8.141, 6.25], [8.296, 1.01, 6.087], [6.685, 8.718, 18.632], [9.089, 2.336, 10.934], [8.242, 5.737, 7.411], [5.286, 4.387, 8.35], [9.063, 6.909, 13.532], [10.488, 8.053, 6.364], [6.395, 3.799, 7.34], [3.228, 2.669, 11.267], [2.153, 3.563, 5.63], [5.476, 3.688, 9.788], [0.858, 9.497, 9.669], [2.373, 4.014, 11.544], [8.825, 5.439, 5.924], [1.269, 8.043, 9.089], [3.838, 4.085, 7.688], [3.975, 1.393, 9.076], [3.235, 5.415, 11.479], [0.274, 1.742, 5.92], [9.829, 8.387, 13.604], [7.448, 2.22, 10.962], [6.728, 1.001, 6.417], [0.624, 3.317, 6.165], [3.784, 9.661, 12.332], [7.829, 7.048, 9.637], [9.48, 0.688, 10.651], [6.477, 1.127, 8.045], [5.34, 0.494, 9.04], [1.656, 3.824, 12.966], [5.832, 10.599, 10.474], [5.903, 3.894, 12.419], [6.797, 8.0, 7.435], [0.178, 4.109, 9.24], [1.538, 8.068, 5.847], [9.853, 0.628, 8.115], [2.889, 5.972, 6.175], [6.051, 10.086, 5.994], [2.613, 6.888, 11.66], [1.406, 1.436, 9.758], [4.785, 4.361, 5.271], [3.116, 0.083, 11.221], [1.428, 4.121, 10.231], [2.948, 1.412, 10.306], [0.161, 0.432, 9.496], [9.567, 6.902, 5.627], [9.95, 5.524, 9.605], [9.143, 9.818, 13.925], [8.669, 5.96, 10.504], [9.976, 4.324, 5.595], [4.895, 9.647, 8.315], [7.15, 6.618, 8.228], [6.222, 2.207, 5.434], [1.901, 6.823, 13.178], [1.554, 7.221, 10.477], [7.487, 4.775, 5.161], [0.604, 3.731, 7.719], [3.409, 4.463, 6.154], [5.507, 8.925, 6.997], [6.265, 3.812, 5.72], [6.533, 3.647, 11.021], [3.728, 8.081, 11.842], [0.049, 7.833, 8.016], [9.572, 2.979, 9.55], [2.859, 7.511, 6.615], [9.012, 6.58, 11.947], [9.984, 9.557, 6.016], [4.424, 2.218, 14.782], [9.77, 0.587, 6.508], [8.667, 4.211, 22.735], [1.674, 9.462, 22.742], [6.917, 10.876, 23.221], [3.417, 1.816, 24.75], [8.268, 7.354, 20.164], [1.698, 10.008, 20.547], [1.784, 3.496, 20.744], [5.169, 2.963, 24.323], [1.922, 1.663, 19.896], [0.157, 5.376, 16.767], [3.422, 9.507, 24.701], [8.74, 9.245, 20.638], [6.871, 10.071, 21.061], [1.67, 6.74, 22.933], [6.92, 7.067, 24.745], [10.314, 10.737, 21.119], [6.918, 5.626, 23.219], [1.669, 4.212, 22.738], [1.621, 7.151, 18.245], [5.172, 4.209, 22.736], [3.418, 10.875, 23.224], [3.157, 5.53, 21.105], [8.668, 9.46, 22.739], [1.217, 3.849, 17.337], [-0.08, 7.067, 24.747], [5.167, 1.489, 22.935], [6.919, 1.817, 24.745], [5.299, 2.604, 17.652], [1.629, 6.793, 20.217], [5.422, 4.608, 15.561], [8.668, 2.964, 24.32], [3.42, 4.258, 24.695], [0.056, 5.647, 21.08], [1.671, 8.211, 24.325], [1.669, 1.49, 22.934], [-0.082, 1.818, 24.748], [3.421, 7.065, 24.746], [4.679, 10.409, 18.901], [8.149, 9.615, 15.232], [7.89, 10.03, 12.901], [-0.081, 10.877, 23.223], [3.419, 5.626, 23.219], [5.044, 4.939, 20.558], [2.965, 8.31, 20.497], [3.81, 1.646, 18.996], [8.828, 5.917, 16.297], [6.008, 10.152, 16.186], [7.074, 1.695, 14.379], [10.34, 2.413, 17.85], [5.17, 8.212, 24.321], [1.669, 2.963, 24.323], [-0.082, 9.508, 24.698], [5.035, 9.241, 20.438], [8.399, 5.266, 18.586], [8.024, 2.871, 19.559], [8.669, 1.487, 22.933], [7.823, 9.754, 17.341], [5.167, 9.461, 22.736], [7.163, 3.484, 17.882], [8.819, 10.373, 19.002], [5.17, 6.738, 22.93], [7.966, 1.461, 16.987], [6.916, 9.509, 24.695], [5.862, 4.934, 18.722], [6.919, 4.26, 24.697], [4.05, 3.195, 20.261], [-0.084, 4.259, 24.694], [-0.081, 5.627, 23.22], [8.67, 8.212, 24.324], [8.67, 6.739, 22.933], [10.336, 3.102, 20.733], [8.873, 4.517, 20.524], [4.134, 3.315, 16.144], [2.687, 9.673, 13.596], [0.459, 2.279, 13.485], [1.517, 9.951, 18.515], [6.937, 6.792, 18.943], [5.336, 7.08, 20.043], [9.669, 1.595, 19.644], [5.146, 10.042, 13.09], [3.58, 10.712, 21.137], [9.685, 2.872, 12.254], [1.674, 4.634, 19.129], [7.519, 0.164, 11.158], [6.987, 5.224, 21.105], [1.449, 8.357, 15.889], [5.906, 6.519, 15.358], [2.594, 8.046, 14.493], [7.7, 6.809, 14.429], [0.29, 8.361, 20.276], [1.079, 4.838, 14.558], [2.585, 4.491, 15.879], [9.702, 1.591, 16.243], [0.364, 2.926, 15.355], [-0.326, 10.406, 16.714], [4.227, 7.506, 14.979], [9.283, 8.049, 17.343], [2.794, 2.414, 17.396], [6.452, 10.53, 14.452], [8.088, 4.088, 16.192], [6.149, 3.365, 14.172], [0.63, 8.593, 17.633], [6.979, 6.741, 16.982], [9.949, 5.888, 14.413], [10.049, 0.633, 14.179]]}, "run_times": ["melt and quench of 2 cells with the learned potential PET-MAD, 64 runs (177 atoms): 2,523 to 6,088 s each on 4 vCPUs (AMD EPYC, Intel Xeon).", "r²SCAN relaxation, 128 runs (177 atoms): 108 to 919 s each on 16 vCPUs (AMD EPYC, Intel Xeon).", "HSE06 single point, 4 runs (177 atoms): 481 to 632 s each on 16 vCPUs (AMD EPYC)."]}